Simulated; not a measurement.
{"film": "amorphous In–Ga–Zn oxide (In:Ga:Zn = 1:3:6)", "defect": "one added H", "series": "Added H atoms in amorphous In–Ga–Zn oxide (In:Ga:Zn = 1:3:6), from site to site", "method": "Plane-wave PAW DFT in our DFT code, at the one k-point (¼, ¼, ¼) and at the film's own fixed lattice. r²SCAN found the structures, with the middle of a smooth cutoff at 330 eV in the searches and then at 540 eV. HSE06, DD-PBE0 and HISS are single points at those structures, at 510 eV. DD-PBE0 has 1/ε∞ = 0.288 of exact exchange, by the film's calculated ε∞, and HISS is a double range-separated hybrid. An even number of electrons was relaxed without spin, and then tested for a lower magnetic state in r²SCAN, but in the hybrids only at saddles with a narrow gap. \"HSE06, relaxed\" is no single point, but has each structure converged again in HSE06. At each charge DFT relaxed starting structures about the site, and for a full shell that stayed there a learned potential proposed more. The lowest form at the site was taken, which needn't be the lowest in the cell. Where hops were searched, it then settled, step by step, into any lower minimum that it reaches with its electrons kept, either over less than 0.2 eV or, if that minimum is no hop away, by a way no higher than its lowest hop. Values are for the settled form unless they say otherwise. H was searched throughout one sphere, of radius 3.5 Å about an O, so its forms lie at different places. At +1 it's a hydroxyl. At −1 it was searched as H⁻ on metal, and separately as a hydroxyl beside two electrons that metals trap within 4.2 Å of the H, and a level takes the lower of those in each method unless it says otherwise. That second search mostly began by drawing two metals together as the O between them made way. It had no learned potential, hops or settling, so how fast its form arises is unknown, and charge 0 wasn't started from it. A hop moves an O or H by over 1.5 Å to another site, or changes what an H is bonded to. It keeps any trapped electrons at every minimum and saddle on its way, and in r²SCAN has a barrier back of at least 0.15 eV. Its barrier is r²SCAN's highest saddle over the start, with no zero-point energy or correction for images. Where it has several, those within 0.1 eV of that one were tested too, and some lower ones, as where its prefactor is large. Its rate adds the waiting time over any of them that lengthens the wait by a quarter or more in some method. An untested one may still be the slowest. A rate is along that one way, and counts no time in any minimum but the start. A hop's end may fall further. A single hop may be undone, so these aren't the activation energies of diffusion. Climbing-image nudged elastic bands (NEBs) ran towards the likeliest neighbouring minima. A saddle was sought at each hump, and any that converged was relaxed down both sides, until saddles, or NEBs with no hump, joined the two ends, or a few rounds had run. The lowest hops found are given, with each sort of end in turn. Rates are from harmonic transition-state theory with quantum modes and no thermal expansion, times Skodje and Truhlar's tunnelling factor for a parabolic barrier. A prefactor is one saddle's rate divided by exp(−barrier/kT), so it includes the zero-point energy, which the barrier leaves out. Every method's rate has r²SCAN's prefactor, in which any other mode within 15 cm⁻¹ of zero counts as 15. The modes are the whole cell's, at the lower cutoff. Structures and charges are r²SCAN's. In, Ga and Zn count as bonded to O within 2.65, 2.35 and 2.5 Å, and to H within 2.45, 2.2 and 2.25. A bond to O is broken or made if it passes that by 0.15 Å on both sides. Coordinates are in Å from the O, the vacant site, the H or the middle of two H.", "film's_making": "The film is modelled by 8 cubic, periodic and stoichiometric cells of 154 atoms, with no surface and no hydrogen of their own. A learned potential cooled each from a melt, at 10 K/ps from 1,900 to 700 K, at no pressure. r²SCAN relaxed the cells to zero pressure, though a cube keeps a shear stress of about 1 GPa, and aged them: it put a vacancy (neutral, and +2) or a proton at each O, or a hydride beside each metal atom, relaxed, undid that and relaxed again, and kept any form that was over 0.04 eV lower with no O–O or metal–metal bond. A wider search can still find lower ones. A sputtered or ALD film isn't made so, and its structure may differ.", "known_errors": "At 34 sites r²SCAN's search was repeated with twice the effort and another seed. Of their 50 lowest barriers, 37 stayed within 0.05 eV. The rest moved by a median of 24%, and three several-fold, mostly as the defect began in another form. At the full cutoff and with opposite finite differences, 12 hops' r²SCAN prefactors moved by 0.08 of a decade (root mean square; 20%), but the harmonic approximation itself wasn't tested. Converged again in cells eight times as large, in r²SCAN at the lower cutoff, 61 barriers moved by 0.10 eV (root mean square; 12% of their mean), and most where the defect rearranges the film widely. Nine more had saddles whose filled level lay over r²SCAN's conduction edge or within 0.3 eV of it, and at least four of those ionised. Even with their electrons kept at the defect, the nine fell by 25% on average (17% in HSE06 at those structures), and two by over 75%. At the same structures, 31 r²SCAN barriers differed in VASP by 0.05 eV (root mean square; 6%). Against the RPA at the same structures, 36 barriers of defects with H were on average 12% lower in r²SCAN, and 7 to 8% in HSE06 and DD-PBE0, while HISS's scattered by 12%. For 24 of bare vacancies, the root mean square difference was 5% in HSE06 and DD-PBE0, 10% in r²SCAN and 14% in HISS. ", "lab_check": "We found no measurement of single hops in a film, or of H⁻'s, so only H⁺'s long-range diffusion was tested. For H⁺ in crystalline In₂O₃, HSE06's diffusivity at 450 °C was 6 times the measured one, within our bar of 30 times, but its activation energy was 44% (0.21 eV) too high, which misses our bar of 25%. In amorphous InGaZnO₄, HSE06's diffusivity (a geometric mean of eight cells) was off from four measured ones by a factor of 12 (from the logarithms' root mean square), within the bar of 30, being about 12 times too low at 100 °C and 19 times too high at 400. Its activation energy was 54% (0.44 eV) over the slope through those four, which misses the bar of 25%, and the other methods' were 46 to 68% over. The search was widened after the first comparison, in which HSE06 had a factor of 14 and 61%. The four are from one study, by way of a later paper's figure, of films rich in H whose ratio we took to be 1:1:1, and don't lie on one line: deuterium's slope up to 200 °C is 0.89 eV, and H's from 300 °C is 1.29. In crystalline ZnO, where we set no bar as measured slopes disagree, HSE06's diffusivity at 300 °C was about 85 times two measured ones, which traps may lower. Models of films' anneals and transistors' drift that were built on like calculations have missed their tests against measurements.", "cell": {"atoms": "In7 Ga21 Zn42 O84", "side_Å": 12.38, "film's_density_g/cm³": 5.44}, "site": "cell 2, site 80, an O that was chosen at random, apart from its cell's others", "charges": [{"charge": "+1", "start": {"hydrogen_is": "a hydroxyl", "hydrogen": [{"nearest_O_Å": 1.002, "next_O_Å": 1.73, "between_those_O_Å": 2.7, "nearest_O's_metals": "Zn at 2.03 Å (4 O), Zn at 2.11 Å (5 O), In at 2.28 Å (5 O)", "Bader_charge_e": 0.62}]}, "search": "40 relaxations at neighbouring places, 53 NEBs and 69 saddles, after pooling with another search in this cell", "hops": [{"hop": "the proton moves to another O", "saddles_on_the_way": 2, "H_moves_Å": [1.74], "film's_change": {"furthest_move": "O by 0.75 Å", "move_over_0.5_Å": "1 O", "bonds_broken": "1 Ga–O and 1 Zn–O"}, "saddle": {"its_unstable_mode_moves_most": "H", "hydrogen": [{"nearest_O_Å": 1.197, "next_O_Å": 1.26, "between_those_O_Å": 2.39, "nearest_O's_metals": "Ga at 1.82 Å (4 O), Zn at 1.97 Å (4 O), Zn at 2.29 Å (4 O)", "Bader_charge_e": 0.61}], "atoms_within_3.5_Å_of_the_moving_H_xyz": "H 0.00 0.00 0.00; O -0.93 0.74 0.12; O 0.87 -0.60 -0.70; Zn 0.25 0.76 -1.84; Zn -0.28 -2.39 -0.73; O -0.42 -2.18 1.22; Zn -2.46 -0.08 -0.80; Ga -1.37 1.77 1.56; Zn 2.77 -0.38 -0.43; O -1.57 -1.45 -1.87; Zn 1.34 -1.74 1.88; Zn 1.71 1.51 2.12; O 1.28 2.43 -1.54; O 0.19 2.79 1.57; O 2.96 1.22 0.71; O -1.18 1.23 -2.97; O 1.65 -0.17 3.08", "imaginary_wavenumber_cm⁻¹": 984}, "end": {"hydrogen_is": "a hydroxyl", "hydrogen": [{"nearest_O_Å": 0.977, "next_O_Å": 2.04, "between_those_O_Å": 2.87, "nearest_O's_metals": "Zn at 1.92 Å (4 O), Zn at 1.97 Å (4 O), Zn at 2.46 Å (5 O)", "Bader_charge_e": 0.57}]}, "end_over_the_start_eV": {"r²SCAN": 0.65, "HSE06": 0.61, "DD-PBE0": 0.57, "HISS": 0.44, "HSE06, relaxed": 0.61}, "barrier_eV": {"r²SCAN": 1.11, "HSE06": 1.1, "DD-PBE0": 1.09, "HISS": 1.03, "HSE06, relaxed": 1.1}, "barrier's_range_across_methods": {"eV": 0.08, "percent_of_their_mean": 7}, "zero-point_change_eV": -0.09, "rates": {"100 °C": {"prefactor_THz": 2200.0, "log10_of_the_rate_per_second": {"r²SCAN": 0.3, "HSE06": 0.5, "DD-PBE0": 0.6, "HISS": 1.4, "HSE06, relaxed": 0.5}, "range_in_decades": 1.1, "H's_rate_over_D's": 4.6}, "250 °C": {"prefactor_THz": 810.0, "log10_of_the_rate_per_second": {"r²SCAN": 4.2, "HSE06": 4.3, "DD-PBE0": 4.4, "HISS": 5.0, "HSE06, relaxed": 4.3}, "range_in_decades": 0.8, "H's_rate_over_D's": 2.8}, "400 °C": {"prefactor_THz": 500.0, "log10_of_the_rate_per_second": {"r²SCAN": 6.4, "HSE06": 6.5, "DD-PBE0": 6.5, "HISS": 7.0, "HSE06, relaxed": 6.5}, "range_in_decades": 0.6, "H's_rate_over_D's": 2.2}}}, {"hop": "the proton moves to another O", "saddles_on_the_way": 1, "H_moves_Å": [1.85], "film's_change": {"furthest_move": "O by 0.28 Å"}, "saddle": {"its_unstable_mode_moves_most": "H", "hydrogen": [{"nearest_O_Å": 1.154, "next_O_Å": 1.4, "between_those_O_Å": 2.51, "nearest_O's_metals": "Ga at 1.93 Å (4 O), Zn at 1.99 Å (4 O), Zn at 1.99 Å (4 O)", "Bader_charge_e": 0.62}], "atoms_within_3.5_Å_of_the_moving_H_xyz": "H 0.00 0.00 0.00; O -1.09 0.19 -0.32; O 1.22 -0.67 0.12; Zn -1.16 -1.76 -0.68; Zn -0.55 1.23 -1.94; O 0.95 2.08 -1.06; In 0.62 -1.83 1.87; Zn 1.57 -1.20 -1.84; O -1.38 -2.25 1.19; O 0.23 -0.25 -2.90; Ga -2.90 0.63 0.18; Zn -0.98 1.22 2.68; Ga 0.57 3.05 0.42; O 0.42 -0.19 3.17; Zn 3.14 -0.37 0.75; O 0.57 2.38 2.19; O 0.08 -2.84 -1.74; O -2.68 0.55 2.02", "imaginary_wavenumber_cm⁻¹": 905}, "end": {"hydrogen_is": "a hydroxyl", "hydrogen": [{"nearest_O_Å": 0.973, "next_O_Å": 2.39, "between_those_O_Å": 3.05, "nearest_O's_metals": "Ga at 1.92 Å (4 O), Zn at 2.00 Å (4 O), Zn at 2.04 Å (4 O)", "Bader_charge_e": 0.6}]}, "end_over_the_start_eV": {"r²SCAN": 0.94, "HSE06": 0.98, "DD-PBE0": 0.98, "HISS": 1.01, "HSE06, relaxed": 0.98}, "barrier_eV": {"r²SCAN": 1.18, "HSE06": 1.25, "DD-PBE0": 1.28, "HISS": 1.38, "HSE06, relaxed": 1.25}, "barrier's_range_across_methods": {"eV": 0.2, "percent_of_their_mean": 16}, "zero-point_change_eV": -0.15, "rates": {"100 °C": {"prefactor_THz": 890.0, "log10_of_the_rate_per_second": {"r²SCAN": -0.9, "HSE06": -2.0, "DD-PBE0": -2.4, "HISS": -3.7, "HSE06, relaxed": -2.0}, "range_in_decades": 2.8, "H's_rate_over_D's": 4.0}, "250 °C": {"prefactor_THz": 250.0, "log10_of_the_rate_per_second": {"r²SCAN": 3.1, "HSE06": 2.3, "DD-PBE0": 2.0, "HISS": 1.1, "HSE06, relaxed": 2.3}, "range_in_decades": 2.0, "H's_rate_over_D's": 2.7}, "400 °C": {"prefactor_THz": 130.0, "log10_of_the_rate_per_second": {"r²SCAN": 5.3, "HSE06": 4.8, "DD-PBE0": 4.5, "HISS": 3.8, "HSE06, relaxed": 4.7}, "range_in_decades": 1.5, "H's_rate_over_D's": 2.2}}}, {"hop": "the proton moves to another O", "saddles_on_the_way": 3, "H_moves_Å": [4.06], "film's_change": {"furthest_move": "Zn by 0.49 Å", "bonds_broken": "1 Zn–O", "bonds_made": "1 Zn–O"}, "saddle": {"its_unstable_mode_moves_most": "H", "hydrogen": [{"nearest_O_Å": 1.195, "next_O_Å": 1.26, "between_those_O_Å": 2.46, "nearest_O's_metals": "Ga at 1.89 Å (4 O), Zn at 2.03 Å (5 O), Zn at 2.21 Å (5 O)", "Bader_charge_e": 0.61}], "atoms_within_3.5_Å_of_the_moving_H_xyz": "H 0.00 0.00 0.00; O 0.83 0.62 -0.60; O -0.89 -0.67 0.59; Zn -0.14 -1.57 -1.35; Zn 0.02 2.14 0.48; Ga -1.40 0.17 2.16; O 0.12 1.24 2.31; O -1.24 -0.39 -2.35; O -1.84 2.12 -0.43; Ga 1.25 1.08 -2.38; Zn -2.54 -1.64 -0.01; Ga -2.45 0.83 -1.66; Zn 2.84 1.17 0.14; O 2.80 -0.47 1.22; Zn 1.67 -0.10 2.70; O 1.29 -2.69 -1.08; Zn 2.74 -2.05 0.07", "imaginary_wavenumber_cm⁻¹": 888}, "end": {"hydrogen_is": "a hydroxyl", "hydrogen": [{"nearest_O_Å": 0.989, "next_O_Å": 1.74, "between_those_O_Å": 2.71, "nearest_O's_metals": "Ga at 1.91 Å (4 O), Zn at 2.05 Å (5 O), Zn at 2.18 Å (5 O)", "Bader_charge_e": 0.6}]}, "end_over_the_start_eV": {"r²SCAN": 1.01, "HSE06": 1.01, "DD-PBE0": 1.01, "HISS": 0.99, "HSE06, relaxed": 1.01}, "barrier_eV": {"r²SCAN": 1.26, "HSE06": 1.31, "DD-PBE0": 1.33, "HISS": 1.4, "HSE06, relaxed": 1.31}, "barrier's_range_across_methods": {"eV": 0.14, "percent_of_their_mean": 10}, "zero-point_change_eV": -0.13, "other_saddles_that_slow_it": [{"over_r²SCAN's_highest_eV": {"r²SCAN": -0.1, "HSE06": -0.12, "DD-PBE0": -0.14, "HISS": -0.24}, "imaginary_wavenumber_cm⁻¹": 108, "zero-point_change_eV": -0.01, "prefactor_THz": {"100 °C": 6.6, "250 °C": 7.3, "400 °C": 7.8}}], "rates": {"100 °C": {"prefactor_THz": 380.0, "log10_of_the_rate_per_second": {"r²SCAN": -3.1, "HSE06": -3.5, "DD-PBE0": -3.6, "HISS": -4.4, "HSE06, relaxed": -3.5}, "range_in_decades": 1.3, "H's_rate_over_D's": 1.5}, "250 °C": {"prefactor_THz": 140.0, "log10_of_the_rate_per_second": {"r²SCAN": 1.5, "HSE06": 1.2, "DD-PBE0": 1.1, "HISS": 0.6, "HSE06, relaxed": 1.2}, "range_in_decades": 0.9, "H's_rate_over_D's": 1.4}, "400 °C": {"prefactor_THz": 87.0, "log10_of_the_rate_per_second": {"r²SCAN": 4.0, "HSE06": 3.8, "DD-PBE0": 3.7, "HISS": 3.4, "HSE06, relaxed": 3.8}, "range_in_decades": 0.6, "H's_rate_over_D's": 1.3}}, "notes": ["Its rates, and H's over D's (in r²SCAN), count the other saddle given too, while the barrier and the prefactor beside them are those of r²SCAN's highest alone. A height over it is from single points at both saddles, as the search left them, with spin tested only at a narrow gap. Relaxed HSE06 takes HSE06's."]}], "notes": ["It also shifts to and from a neighbouring place, over less than 0.2 eV and with too low a barrier back to count as a hop."]}, {"charge": "−1", "start": {"hydrogen_is": "H on metal", "hydrogen": [{"nearest_O_Å": 2.415, "its_metals": "Ga at 1.64 Å (4 O), Zn at 1.92 Å (4 O)", "Bader_charge_e": -0.45}]}, "search": "22 relaxations at neighbouring places, 14 NEBs and 19 saddles", "ionising": "It can give electrons to the conduction band, as it becomes a hydroxyl. In r²SCAN the lowest such way found has its top 1.31 eV over the start. That is only an upper bound, and has no rate, since the band lies well over its true edge at this k-point.", "hops": [{"hop": "H moves among the metals", "saddles_on_the_way": 1, "H_moves_Å": [2.01], "film's_change": {"furthest_move": "Zn by 0.56 Å", "move_over_0.5_Å": "1 Zn and 1 O", "bonds_broken": "1 Zn–O", "bonds_made": "1 Zn–O"}, "saddle": {"its_unstable_mode_moves_most": "H", "hydrogen": [{"nearest_O_Å": 2.383, "its_metals": "Ga at 1.76 Å (4 O), Zn at 2.24 Å (4 O), In at 2.29 Å (5 O)", "Bader_charge_e": -0.46}], "atoms_within_3.5_Å_of_the_moving_H_xyz": "H 0.00 0.00 0.00; Ga 0.68 -0.69 1.47; Zn -0.96 1.64 1.19; In -1.13 0.53 -1.92; O -0.88 0.04 2.22; O 1.49 0.40 -1.82; O 2.44 -0.94 0.54; O -1.49 2.20 -0.64; O 0.62 -2.56 1.36; Ga 2.96 0.32 -0.73; O -0.62 -1.35 -2.73; Zn 1.29 -1.39 -2.52; O -2.39 -1.97 -0.77; O 0.52 3.14 1.32", "imaginary_wavenumber_cm⁻¹": 82}, "end": {"hydrogen_is": "H on metal", "hydrogen": [{"nearest_O_Å": 2.299, "its_metals": "In at 1.76 Å (4 O), Zn at 2.23 Å (4 O)", "Bader_charge_e": -0.39}]}, "end_over_the_start_eV": {"r²SCAN": 0.05, "HSE06": 0.01, "DD-PBE0": 0.0, "HISS": -0.01, "HSE06, relaxed": 0.01}, "barrier_eV": {"r²SCAN": 0.24, "HSE06": 0.29, "DD-PBE0": 0.31, "HISS": 0.39, "HSE06, relaxed": 0.29}, "barrier's_range_across_methods": {"eV": 0.15, "percent_of_their_mean": 50}, "zero-point_change_eV": -0.07, "rates": {"100 °C": {"prefactor_THz": 37.0, "log10_of_the_rate_per_second": {"r²SCAN": 10.4, "HSE06": 9.6, "DD-PBE0": 9.3, "HISS": 8.3, "HSE06, relaxed": 9.6}, "range_in_decades": 2.0, "H's_rate_over_D's": 1.5}, "250 °C": {"prefactor_THz": 24.0, "log10_of_the_rate_per_second": {"r²SCAN": 11.1, "HSE06": 10.6, "DD-PBE0": 10.4, "HISS": 9.6, "HSE06, relaxed": 10.6}, "range_in_decades": 1.5, "H's_rate_over_D's": 1.3}, "400 °C": {"prefactor_THz": 20.0, "log10_of_the_rate_per_second": {"r²SCAN": 11.5, "HSE06": 11.1, "DD-PBE0": 11.0, "HISS": 10.4, "HSE06, relaxed": 11.1}, "range_in_decades": 1.1, "H's_rate_over_D's": 1.2}}}, {"hop": "H moves among the metals", "saddles_on_the_way": 1, "H_moves_Å": [3.17], "film's_change": {"furthest_move": "Ga by 0.69 Å", "move_over_0.5_Å": "1 Ga", "bonds_broken": "2 Ga–O"}, "saddle": {"its_unstable_mode_moves_most": "H", "hydrogen": [{"nearest_O_Å": 2.326, "its_metals": "Zn at 1.78 Å (4 O), Ga at 1.93 Å (4 O)", "Bader_charge_e": -0.47}], "atoms_within_3.5_Å_of_the_moving_H_xyz": "H 0.00 0.00 0.00; Zn -1.08 0.57 -1.29; Ga 0.45 -1.69 -0.83; O 1.59 -1.54 0.72; O -1.31 -1.41 -1.42; Ga 1.51 0.10 1.95; O 0.24 2.23 -1.31; O 2.21 1.24 0.63; O -2.34 1.58 -0.10; Ga -2.75 0.75 1.54; Zn -2.44 -2.23 -0.07; O 2.03 -1.84 -1.97; Ga 1.92 2.78 -0.39; Zn 0.77 -2.59 2.19", "imaginary_wavenumber_cm⁻¹": 275}, "end": {"hydrogen_is": "H on metal", "hydrogen": [{"nearest_O_Å": 2.537, "its_metals": "Ga at 1.59 Å (3 O)", "Bader_charge_e": -0.46}]}, "end_over_the_start_eV": {"r²SCAN": -0.45, "HSE06": -0.48, "DD-PBE0": -0.48, "HISS": -0.55, "HSE06, relaxed": -0.48}, "barrier_eV": {"r²SCAN": 0.68, "HSE06": 0.74, "DD-PBE0": 0.78, "HISS": 0.89, "HSE06, relaxed": 0.74}, "barrier's_range_across_methods": {"eV": 0.21, "percent_of_their_mean": 27}, "zero-point_change_eV": -0.08, "rates": {"100 °C": {"prefactor_THz": 66.0, "log10_of_the_rate_per_second": {"r²SCAN": 4.6, "HSE06": 3.8, "DD-PBE0": 3.3, "HISS": 1.8, "HSE06, relaxed": 3.8}, "range_in_decades": 2.8, "H's_rate_over_D's": 1.7}, "250 °C": {"prefactor_THz": 42.0, "log10_of_the_rate_per_second": {"r²SCAN": 7.0, "HSE06": 6.5, "DD-PBE0": 6.1, "HISS": 5.0, "HSE06, relaxed": 6.5}, "range_in_decades": 2.0, "H's_rate_over_D's": 1.5}, "400 °C": {"prefactor_THz": 34.0, "log10_of_the_rate_per_second": {"r²SCAN": 8.4, "HSE06": 8.0, "DD-PBE0": 7.7, "HISS": 6.8, "HSE06, relaxed": 8.0}, "range_in_decades": 1.6, "H's_rate_over_D's": 1.4}}}]}], "note_on_the_runs": "A run of rough relaxations has up to four, with the time of all and the steps of the longest.", "run_times": ["rough r²SCAN relaxations of a search, in our DFT code, 14 runs (155 atoms): 46 to 440 s each on 8 vCPUs (AMD EPYC, Intel Xeon).", "rough r²SCAN bands, with their saddles and descents, in our DFT code, 67 runs (155 atoms): 71 to 1,961 s each on 8 vCPUs (AMD EPYC, Intel Xeon).", "rough r²SCAN relaxations of a search, in our DFT code, 5 runs (155 atoms): 282 to 435 s each on 4 vCPUs (AMD EPYC).", "a rough r²SCAN saddle and its descents, in our DFT code (155 atoms): 801 s on 4 vCPUs (Intel Xeon).", "r²SCAN saddle search and single point, in our DFT code, 6 runs (155 atoms): 167 to 407 s each on 8 vCPUs (AMD EPYC, AMD EPYC 9755, Intel Xeon).", "single points in HSE06, DD-PBE0, HISS, with the search for lower states, in our DFT code, 10 runs (155 atoms): 36 to 52 s each on one H100.", "HSE06 saddle search and single point, in our DFT code, 5 runs (155 atoms): 25 to 29 s each on one H100.", "r²SCAN relaxation and single point, in our DFT code, 5 runs (155 atoms): 148 to 352 s each on 8 vCPUs (AMD EPYC, Intel Xeon).", "HSE06 relaxation and single point, in our DFT code, 5 runs (155 atoms): 24 to 28 s each on one H100.", "the whole cell's rough r²SCAN force constants, by finite differences, in our DFT code, 8 runs (155 atoms): 145 to 196 s each on one H100.", "single points in r²SCAN, HSE06, DD-PBE0, HISS, with the search for lower states, in our DFT code, 2 runs (155 atoms): 39 to 71 s each on one H100."]}